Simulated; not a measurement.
{"formula": "CoNbO4", "space_group": "C2/m", "property": "point defect", "of": {"defect": "Ti on Nb's site"}, "method": {"name": "HSE06 supercell at one k-point, with the atoms held where r²SCAN left them after a search in PBEsol, and corrected for its size", "program": "VASP 6.6.1, with our DFT code for the band gap and the permittivities, and pydefect 0.10.1 for the correction"}, "notes": ["Charges from +1 to −1 were calculated, in a supercell of 96 atoms whose images lie 10.0 Å apart. There, at one mean-value k-point, away from Γ, VASP relaxed ten defect structures with PBEsol, and then, with r²SCAN, the best at each charge that the defect held. A relaxation stops, often at its first step in the second functional, once it is predicted to gain under 4 meV more in the first or 8 meV in the second, and that gain is counted. One that runs out of steps may have up to 50 meV left. The size correction (after Kumagai and Oba) uses a static permittivity of 8.9 to 18.2 by axis.", "VASP then ran HSE06 on four of the defect's structures and on the perfect cell, with the atoms held. Those are the states that were stable in r²SCAN or might become so, with any other spin that lay lowest in PBEsol but that neither of the two could hold, and the hybrid hasn't tested any other charge. The valence-band top is the perfect cell's highest level, moved by r²SCAN's step from its k-point to the true top, and the gap of 3.4 eV is HSE06's by our DFT code.", "HSE06 may make the gap of a non-magnetic compound of Co far too wide, as it does pyrite's by over 1 eV, so levels may lie nearer one edge or both than is given.", "The remaining notes are on the crystal's structure and ground state.", "The gap in r²SCAN is typically 20 to 30% too narrow, by our tests."], "caution": "Some of these results are doubtful; see the notes after them.", "structure": {"cell": {"a": 12.076, "b": 3.794, "c": 6.447, "beta": 107.84}, "sites": [["Co", "4i", 0.2047, 0, 0.3278], ["Nb", "4i", 0.1048, 0, 0.7371], ["O", "4i", 0.0571, 0, 0.3623], ["O", "4i", 0.1438, 0, 0.0272], ["O", "4i", 0.2635, 0, 0.6384], ["O", "4i", 0.3582, 0, 0.3021]], "relaxed_in": "r²SCAN", "starting_structure": "a measured one from the Crystallography Open Database"}, "values": {"host_band_gap_eV": 3.37, "stable_charges": [1, 0, -1], "transition_levels": [{"charges": "+1/0", "above_valence_band_eV": 0.4, "below_conduction_band_eV": 2.97}, {"charges": "0/-1", "above_valence_band_eV": 0.91, "below_conduction_band_eV": 2.46}]}, "ground_state": {"method": "r²SCAN", "program": "our DFT code", "energy_above_hull_meV_per_atom": 38, "magnetic_order": "none"}, "notes_on_the_results": {"notes": ["As the Fermi level rises through the gap, the defect's charge goes from +1 to 0, then −1. (+1/0) lies 0.40 eV above the valence-band top and 2.97 eV below the conduction-band bottom. (0/−1) lies 0.91 eV above the valence-band top and 2.46 eV below the conduction-band bottom.", "Counting from the valence-band top, the study from r²SCAN's energies, in the same gap, has (+1/−1) at 0.59 eV.", "At a charge of −1, it has 4 O at 1.73 to 1.97 Å, where Nb had 4 O at 1.78 to 1.98 Å. At a charge of 0, with one unpaired electron and 82% of the atoms' spin on one Co and one O, it has 6 O at 1.82 to 2.21 Å, where Nb had 6 O at 1.78 to 2.31 Å. At a charge of +1, it has 5 O at 1.77 to 2.07 Å, where Nb had 4 O at 1.78 to 1.98 Å, and lies 0.4 Å off the site, and one O atom has moved 1.2 Å off its site, and two O have formed a bond of 1.51 Å.", "At a charge of 0, HSE06 leaves a force of 1.8 eV/Å, net of any in the perfect cell, on an atom, so that state might gain up to some tenths of an eV by relaxing.", "Where Ti has a partly filled d or f shell, its levels are less sure, since its structures and spins come from semilocal functionals, and a hybrid too can misplace such a shell. Not every starting structure settled in the search for a distortion that traps a hole at a charge of −1, so a lower state at a charge of 0 may have been missed.", "This Ti has no valence electron left to give once the defect's charge is −1, so at +1 the further holes are on the host's atoms. Only the nearest neighbours are listed, so longer bonds may be left out. The host's Co may turn high-spin beside a defect, which wasn't sought, so lower states may have been missed.", "The remaining notes are on the crystal's structure and ground state.", "Learned potentials relaxed some other structures of this formula and put them higher, and DFT didn't calculate them, so one may still be lower."], "on_the_method": {"known_error": "Only two deep acceptors' levels were checked, which were 0.06 and 0.13 eV deeper than measured."}}, "run_times": {"this_property": ["Our DFT code, r²SCAN single point (12 atoms, 72 k-points): 6 s on 4 vCPUs (AMD EPYC).", "Our DFT code, HSE06 single point with band energies (12 atoms, 135 k-points, bands at 4 k-points): 2.2 min on 16 vCPUs (AMD EPYC).", "Our DFT code, r²SCAN single point with band energies (12 atoms, 128 k-points, bands at 4 k-points): 12 s on 4 vCPUs (AMD EPYC).", "Our DFT code, r²SCAN DFPT Γ-point phonons, permittivity and Born charges with their ground state (12 atoms, 160 k-points, further k-points of its own for the field's response): 1.7 min on 16 vCPUs (AMD EPYC).", "pydefect, finite-size charge corrections, 16 runs: 2 to 3 s each on 4 vCPUs, summing to 40 s.", "Its runs, timed or not, include those on the perfect crystal, and the semilocal search for the defect's structures."]}}